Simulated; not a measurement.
{"formula": "AgGaAl", "space_group": "I4mm", "property": "plasma frequency and Fermi velocity", "method": {"name": "r²SCAN", "program": "The DFT code and BoltzTraP2 26.3.1", "known_error": "In our tests on 28 metals, its plasma frequencies missed the measured ones by 13% in the median and were mostly too high, most of all in the magnets Fe and FeSn, at 1.7 and 2.6 times the measured."}, "notes": ["BoltzTraP2 interpolated the bands from 918 irreducible k-points. The sums over the Fermi surface are at 300 K, without spin–orbit coupling. The plasma frequency is Drude's, unscreened. All electrons are taken to have one mean free path λ, which isn't calculated. Correlations that make electrons heavier are left out."], "structure": {"cell": {"a": 2.866, "c": 12.296}, "sites": [["Ag", "2a", 0, 0, 0], ["Ga", "2a", 0, 0, 0.3224], ["Al", "2a", 0, 0, 0.6589]], "relaxed_in": "r²SCAN", "starting_structure": "a calculated one from the Alexandria database"}, "values": {"plasma_frequency_eV": 9.35, "rms_fermi_velocity_1e5_m_per_s": 12.7, "resistivity_times_mean_free_path_1e-16_ohm_m2": 7.53, "lowest_plasma_frequency_eV": 8.41, "highest_plasma_frequency_eV": 9.78, "resistivity_times_mean_free_path_along_best_axis_1e-16_ohm_m2": 6.88, "resistivity_times_mean_free_path_along_worst_axis_1e-16_ohm_m2": 9.29}, "ground_state": {"method": "r²SCAN", "program": "dft", "energy_above_hull_meV_per_atom": 94, "magnetic_order": "none"}, "notes_on_the_results": {"notes": ["The plasma frequency is 9.78 eV in the ab plane and 8.41 along c, with a root mean square of 9.35. On their own k-mesh, these sums have 0.35 states per eV and atom at the Fermi level.", "The resistivity times λ is 6.88 × 10⁻¹⁶ Ω m² in the ab plane and 9.29 along c, with a harmonic mean of 7.53."]}, "run_times": {"this_property": ["r²SCAN single point with band energies, 5 runs (3 atoms, 1,125 k-points): from 8 s (bands at 157 k-points) to 20 s (bands at 918 k-points) on 4 vCPUs, summing to 64 s.", "BoltzTraP2, band interpolation and Boltzmann transport, 3 runs (3 atoms, 3 bands): from 8 s (157 irreducible k-points) to 13 s (918 irreducible k-points) on 4 vCPUs (AMD EPYC), summing to 30 s.", "Together these used 6.3 vCPU-minutes."]}}